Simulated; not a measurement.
{"formula": "CaZnOSe", "space_group": "Pnma", "property": "Bader charges", "method": {"name": "r²SCAN, with Bader's analysis of the density", "program": "our DFT code", "known_error": "In our tests on over 100 crystals, our DFT code's and VASP's mean charges of an element differed by 0.01 e in the median, and by about 0.3 e at most, in perchlorates, where our DFT code's match a calculation with all the electrons."}, "notes": ["A Bader charge is not an oxidation state: in a salt it's usually smaller, and in an alloy it also counts how the atoms share the space.", "Our own script averages the atoms' charges, and gives any maximum of the density on a bond between two like atoms of a non-metal or metalloid to those atoms.", "The remaining notes are on the crystal's structure and ground state.", "The gap in r²SCAN is typically 20 to 30% too narrow, by our tests."], "values": {"mean_charges_e": {"Ca": 1.55, "Zn": 1.05, "O": -1.37, "Se": -1.24}, "mean_basin_volumes_Å3": {"Ca": 13.3, "Zn": 12.7, "O": 15.9, "Se": 34.1}}, "structure": {"cell": {"a": 5.887, "b": 3.872, "c": 13.339}, "sites": [["Ca", "4c", 0.2426, 0.25, 0.0961], ["Zn", "4c", 0.1456, 0.25, 0.8081], ["O", "4c", 0.3106, 0.25, 0.6839], ["Se", "4c", 0.2397, 0.25, 0.4141]], "relaxed_in": "r²SCAN", "starting_structure": "a calculated one from the Open Quantum Materials Database"}, "ground_state": {"method": "r²SCAN", "program": "our DFT code", "energy_above_hull_meV_per_atom": 36, "magnetic_order": "none"}, "run_times": {"this_property": ["Our DFT code, r²SCAN single point with Bader charges (16 atoms, 140 k-points): 20 s on 4 vCPUs (AMD EPYC)."]}}